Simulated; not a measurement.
{"formula": "NaCe4S5", "space_group": "I4/m", "property": "magnetic ground state among collinear orders", "method": {"name": "r²SCAN", "program": "dft", "known_error": "On compounds of Ce, Yb and the actinides in our tests, it told rightly whether a magnet has a net moment or is an antiferromagnet in 29 of 41, and gave moments to 30 of 43 that have no magnetic order. Its competing phases and elements may have used any of our builds. Put on one zero, their energies agreed within 0.13 meV per atom in nine of ten, but about one magnetic run in fifty ended in another state."}, "notes": ["The moments are spins alone, and a site's is that within a sphere whose radius is about 0.4 of its atom's shortest bond.", "The polarisation is averaged over about 0.1 eV.", "r²SCAN leaves the 4f electron of trivalent Ce at the Fermi level, which can make an insulator a metal. A partly filled 4f shell has several states in r²SCAN, and a calculation can end in one that is up to 0.1 eV per atom above the lowest.", "r²SCAN can give a metal moments that are too large, or that the real one lacks, and can choose the wrong order.", "The moment on Ce is the spin alone, without the orbital moment, which opposes the spin and is usually larger."], "caution": "Some of these results are doubtful; see the notes after them.", "structure": {"cell": {"a": 9.178, "c": 5.791}, "sites": [["Na", "2a", 0, 0, 0], ["Ce", "8h", 0.2013, 0.3984, 0], ["S", "2b", 0, 0, 0.5], ["S", "8h", 0.0989, 0.7004, 0]], "relaxed_in": "r²SCAN", "starting_structure": "a calculated one from the Alexandria database"}, "values": {"magnetic_order": "ferrimagnetic", "kind_of_order_is_decided_in_this_method": false, "net_moment_μB_per_formula_unit": 2.37, "magnetisation_T": 0.11, "site_moments_μB": {"Ce": [1.05, -1.03]}, "spin_polarisation_at_fermi_level_percent": 16, "list_of_orders": [{"order": "spins opposed in half of the Ce–Ce pairs at 4.07 Å, none at 4.10 Å, half at 4.12 Å, all at 4.14 Å and 2/5 at 5.79 Å", "energy_meV_per_magnetic_atom": -2.7}, {"order": "spins opposed in none of the Ce–Ce pairs at 4.07 Å, half at 4.10 Å, half at 4.12 Å, all at 4.14 Å and 2/5 at 5.79 Å", "energy_meV_per_magnetic_atom": -1.6}, {"order": "spins opposed in half of the Ce–Ce pairs at 4.07 Å, all at 4.10 Å, half at 4.12 Å, all at 4.14 Å and none at 5.79 Å", "energy_meV_per_magnetic_atom": -1.0}, {"order": "spins opposed in half of the Ce–Ce pairs at 4.07 Å, none at 4.10 Å, half at 4.12 Å, half at 4.14 Å and 3/5 at 5.79 Å", "energy_meV_per_magnetic_atom": -0.2}, {"order": "parallel spins", "energy_meV_per_magnetic_atom": 0}, {"order": "spins opposed in half of the Ce–Ce pairs at 4.07 Å, half at 4.10 Å, half at 4.12 Å, half at 4.14 Å and all at 5.79 Å", "energy_meV_per_magnetic_atom": 3.5}]}, "ground_state": {"method": "r²SCAN", "program": "dft", "energy_above_hull_meV_per_atom": 13}, "notes_on_the_results": {"notes": ["By their coarse meshes of k-points, the list's energies can be several meV off.", "The magnetic order is undecided, since the lowest states are too close to rank with confidence. One of them has opposed spins and no net moment, and the values are for another. Spins are parallel out to 4.07 Å, and opposed in half of the Ce–Ce pairs at 4.10 Å and in half at 4.12 Å. The pairs that S bridges at over 140° are Ce–S–Ce at 5.79 Å (179 to 180°), 1/5 opposed.", "This is the lowest state found from 11 collinear starts. The list's distances and energies, per Ce, are from rougher runs with fewer k-points, on the structure relaxed from parallel spins. The order that ends lowest has none at 4.07 Å, half at 4.10 Å, half at 4.12 Å, half at 4.14 Å and 1/5 at 5.79 Å opposed. With the full k-points, and relaxed only where that promised a gain, this state lies 0.6 meV per Ce below parallel spins. Relaxing this order promised next to no gain, so its structure is the one to which the parallel start relaxed. The list leaves out further states, from 0.0 up."]}}